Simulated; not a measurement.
{"formula": "CaF2", "space_group": "Fm-3m", "property": "the optical frequencies, with the atoms that move in each", "method": {"name": "lattice dynamics at Γ, starting from the crystal as relaxed in SCAN", "program": "VASP 6.6.1", "run_in": "SCAN", "as_run": ["VASP calculated the vibrations at Γ from displacements in SCAN, for the relaxed crystal."], "in_general": "The harmonic frequencies at the zone centre of the primitive cell are calculated in the ground state's own method and magnetic order, for a metal or an insulator. They leave out the longitudinal shift, anharmonicity and the rest of the zone, so they can't show that a crystal is stable. Against 15 or more crystals' measurements, r²SCAN's and HSE06's highest frequency was typically 2 or 3% off, more if soft. Our DFT code gives the force constants, or VASP the forces on displaced atoms, from which our own scripts take them. The scripts impose the crystal's symmetry and the acoustic sum rule, and find the modes."}, "notes": ["VASP calculated the vibrations at Γ from displacements in SCAN, for the relaxed crystal."], "values": {"lowest_optical_vibration_at_Γ_in_cm⁻¹": 268, "highest_vibration_at_Γ_without_the_longitudinal_shift_in_cm⁻¹": 333}, "structure": {"cell": {"a": 5.415}, "sites": [["Ca", "4a", 0, 0, 0], ["F", "8c", 0.25, 0.25, 0.25]], "relaxed_in": "SCAN", "starting_structure": "a measured one from the Crystallography Open Database"}, "notes_on_the_results": {"notes": ["Optical vibrations at Γ in cm⁻¹, each with the element that has the largest share of its kinetic energy: 268 (×3, 51% F), 333 (×3, 100% F). In a polar crystal these are the transverse frequencies.", "Each element's frequency in cm⁻¹, if one of its atoms moved in every primitive cell, all in step, with the other atoms held, as a root mean square over sites and directions: Ca 187 and F 272. That leaves out the forces between an atom and its own copies, the nearest 3.8 Å away, so an atom that moved alone could be far faster. The root mean square of all the frequencies at Γ, with the three acoustic ones as zero, is 247 cm⁻¹."]}, "run_times": {"this_calculation": ["VASP, SCAN forces in one displaced cell for Γ phonons, 4 runs (3 atoms, 6×6×6 k-mesh): 13 to 18 s each on 16 vCPUs (AMD EPYC), summing to 64 s."]}}